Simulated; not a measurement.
{"material": "ZrO2 with Ce on 6.25% of the cation sites, as a (111) film at -1% biaxial strain", "wanted": "its permittivity, stiffness and piezoelectric constants", "series": ["Fluorite oxides with 2 Ce on cation sites, in a cell of 32 formula units, as a (111) film at -1% strain: the host changes", "ZrO2 with 2 X on cation sites, in a cell of 32 formula units, as a (111) film at -1% strain: the element X changes", "ZrO2 with 2 Ce on cation sites, in a cell of 32 formula units, as a (111) film: the strain changes"], "method": "Plane-wave PAW DFT in our DFT code, at 0 K, in a neutral periodic cell of 32 formula units, Zr30Ce2O64, with a smooth cutoff centred at 570 eV (510 in HSE06). Structures were searched with the learned potential PET-MAD, and relaxed on the forces of r²SCAN+rVV10. The cations are in one fixed quasi-random arrangement. The search for the tetragonal phase leans against forms in which Hf and Zr lose their eighth bond, so such a form can lie lower. The film is a bulk cell with no surfaces, whose plane is held at this strain from the same composition's stress-free polar phase (positive is tensile). It can stretch and shear out of that plane. The other phases are clamped to that plane, each in the lowest of the orientations that fit it best. One that wasn't found may last in an orientation that fits less well. Values in r²SCAN, PBEsol and LDA are each relaxed again in that functional, on its own lattice. Gaps are between the last filled and the first empty level on four k-points that include Γ, after a search for lower electronic states, and HSE06's are on the r²SCAN+rVV10 structures. Optical permittivities and Born charges are by perturbation theory, on k-points that our DFT code refines. The ions' harmonic response, the stiffness and the Berry phases are by finite differences on the k-point (¼, ¼, ¼).", "definitions": "Permittivities are relative and at fixed strain, stiffnesses are at fixed field, and piezoelectric constants are the proper ones. All are those of one domain, with no part from moving walls, hopping defects or a change of phase. Axes 1, 2 and 3 are x, y and z, which lie along or near each cell's a, b and c. In the polar phase a is the long axis, and c points along the polarisation as counted from the fluorite structure. The tetragonal phase has a cell like the fluorite's, and its fourfold axis is that of its largest shift, which is usually a. d33f is along the normal of the film, with the plane across it clamped. A mean is a third of the trace. Stiffnesses are the slopes of the stress in the strained state, and C13 is that of σ3. The effective polar frequency is that at which one vibration with all the Born charges' strength would give the ions' part of the permittivity. The shifts are means along axis 3, for a field or a strain along it, and linearity is tested only there. Coordinations are Hoppe's effective ones.", "known_errors": ["Mean errors of r²SCAN+rVV10 against measurements at room temperature, with marks that were set beforehand: monoclinic and polar fluorites' static permittivity, 17% on 4 values (mark 25%); bulk yttria-stabilised zirconia's static permittivity, 21% on 4 values (mark 20%) and 44% on 1 change with doping, which misses; doped tetragonal and cubic films' static permittivity, 41% on 6 values (mark 25%), which misses; yttria-stabilised zirconia's optical permittivity, 9% on 1 value (mark 10%).", "For HfO2 and its alloys alone, the sizes were off by these amounts: static permittivity −31 to +145% (8 values).", "For ZrO2 and its alloys alone, the sizes were off by these amounts: static permittivity −11 to +27% (6 values); optical permittivity +9% (1 value).", "Laboratories differ by up to about half on these permittivities. Stiffnesses, piezoelectric constants, strained films and uncompensated vacancies weren't checked against measurements.", "Against denser k-meshes, in one or two doped cells, the semilocal permittivities, stiffnesses and e33 moved by 0.2% at most, and the shears' e by under 2%, but the one k-point splits tetragonal HfO2's two equal principal values by up to 6%.", "In 16 polar cells VASP, along our DFT code's patterns of shifts, differed on average by 2.9% in the ions' part of ε33, 3.7% in e33 and 0.6% in C33.", "In 3 doped hafnias, the standard deviation between two or three quasi-random arrangements was 0 to 2% in the monoclinic phase's mean static permittivity, 1 to 5% in the polar one's, 18 to 39% in the tetragonal one's and 7 to 43% in e33.", "In 5 doped zirconias, the standard deviation between two or three quasi-random arrangements was 0 to 1% in the monoclinic phase's mean static permittivity, 1 to 10% in the polar one's, 2 to 7% in the tetragonal one's and 3 to 32% in e33."], "phases": {"polar orthorhombic (Pca2₁)": {"mean_static_permittivity": {"r²SCAN+rVV10": 25.7, "r²SCAN": 26.5, "PBEsol": 27.1, "LDA": 25.5}, "static_permittivity_normal_to_the_film": {"r²SCAN+rVV10": 26.4, "r²SCAN": 27.3, "PBEsol": 27.9, "LDA": 26.0}, "static_permittivity_11_22_33": {"r²SCAN+rVV10": [21.8, 27.0, 28.3], "r²SCAN": [22.3, 28.1, 29.1], "PBEsol": [23.1, 29.0, 29.2], "LDA": [21.7, 27.0, 27.6]}, "mean_optical_permittivity": {"r²SCAN+rVV10": 5.19, "r²SCAN": 5.17, "PBEsol": 5.68, "LDA": 5.66}, "e33_C_per_m2": {"r²SCAN+rVV10": -1.94, "r²SCAN": -1.69, "PBEsol": -1.82, "LDA": -2.11}, "e31_C_per_m2": {"r²SCAN+rVV10": -1.41, "r²SCAN": -1.62, "PBEsol": -1.28, "LDA": -0.97}, "e32_C_per_m2": {"r²SCAN+rVV10": -1.93, "r²SCAN": -1.9, "PBEsol": -1.81, "LDA": -1.76}, "e15_C_per_m2": {"r²SCAN+rVV10": -0.16, "r²SCAN": -0.2, "PBEsol": -0.16, "LDA": -0.08}, "e24_C_per_m2": {"r²SCAN+rVV10": 0.75, "r²SCAN": 0.76, "PBEsol": 0.8, "LDA": 0.81}, "d33f_pm_per_V": {"r²SCAN+rVV10": -3.57, "r²SCAN": -3.84, "PBEsol": -3.39, "LDA": -3.0}, "C11_C22_C33_GPa": {"r²SCAN+rVV10": [387, 389, 371], "r²SCAN": [368, 389, 379], "PBEsol": [375, 377, 363], "LDA": [408, 396, 371]}, "C23_C13_C12_GPa": {"r²SCAN+rVV10": [133, 123, 160], "r²SCAN": [133, 116, 149], "PBEsol": [133, 125, 158], "LDA": [140, 141, 178]}, "C44_C55_C66_GPa": {"r²SCAN+rVV10": [86, 89, 124], "r²SCAN": [84, 83, 119], "PBEsol": [80, 83, 118], "LDA": [85, 91, 127]}, "gap_eV": {"r²SCAN+rVV10": 2.41, "r²SCAN": 2.36, "PBEsol": 2.12, "LDA": 2.18, "HSE06": 4.02}, "lattice_constants_A": {"r²SCAN+rVV10": [5.261, 5.074, 5.099], "r²SCAN": [5.277, 5.085, 5.114], "PBEsol": [5.246, 5.063, 5.088], "LDA": [5.202, 5.03, 5.049]}, "what_explains_them_in_r²SCAN+rVV10": {"angles_deg": [89.1, 89.3, 89.3], "volume_per_cation_site_A3": 34.02, "density_g_per_cm3": 6.164, "by_element": {"Ce": {"coordination": 6.7, "bond_A": 2.261, "bader_charge_e": 2.41, "mean_born_charge_e": 5.56, "shift_against_O_pm_per_MV_per_cm": 1.21, "shift_against_O_pm_per_percent_of_strain": -1.96}, "Zr": {"coordination": 6.8, "bond_A": 2.143, "bader_charge_e": 2.69, "mean_born_charge_e": 5.41, "shift_against_O_pm_per_MV_per_cm": 0.93, "shift_against_O_pm_per_percent_of_strain": -1.32}, "O": {"coordination": 3.4, "bond_A": 2.147, "bader_charge_e": -1.34, "mean_born_charge_e": -2.71}}, "mean_stress_in_the_plane_GPa": -3.5, "anions'_mean_polar_shift_A": 0.284, "effective_polar_frequency_per_cm": 304, "ions'_part_of_the_permittivity_33": {"linear": 23.2, "between fields of ±1 MV/cm": 23.2}, "with_the_ions_clamped": {"e33_C_per_m2": 0.66, "C33_GPa": 426}, "ions'_part_of_e33_C_per_m2": {"linear": -2.6, "between strains of ±0.5%": -2.6}}}, "tetragonal (P4₂/nmc)": {"orientation": "It has its fourfold axis at about 55° to the film's normal.", "mean_static_permittivity": {"r²SCAN+rVV10": 48.0, "r²SCAN": 58.4, "PBEsol": 50.3, "LDA": 38.8}, "static_permittivity_normal_to_the_film": {"r²SCAN+rVV10": 59.8, "r²SCAN": 77.1, "PBEsol": 61.6, "LDA": 43.4}, "static_permittivity's_principal_values": {"r²SCAN+rVV10": [19.5, 46.6, 78.0], "r²SCAN": [19.3, 52.9, 102.9], "PBEsol": [21.1, 49.6, 80.3], "LDA": [21.9, 40.5, 54.1]}, "mean_optical_permittivity": {"r²SCAN+rVV10": 5.23, "r²SCAN": 5.2, "PBEsol": 5.74, "LDA": 5.76}, "gap_eV": {"r²SCAN+rVV10": 2.78, "r²SCAN": 2.71, "PBEsol": 2.49, "LDA": 2.59, "HSE06": 4.3}, "lattice_constants_A": {"r²SCAN+rVV10": [5.218, 5.091, 5.096], "r²SCAN": [5.246, 5.103, 5.108], "PBEsol": [5.195, 5.078, 5.083], "LDA": [5.131, 5.04, 5.046]}, "share_of_Hf_and_Zr_with_eight_bonds_of_those_that_vacancies_allow": {"r²SCAN+rVV10": 1.0, "r²SCAN": 1.0, "PBEsol": 1.0, "LDA": 1.0}, "what_explains_them_in_r²SCAN+rVV10": {"angles_deg": [89.0, 89.8, 89.6], "volume_per_cation_site_A3": 33.83, "density_g_per_cm3": 6.198, "by_element": {"Ce": {"coordination": 7.6, "bond_A": 2.29, "bader_charge_e": 2.42, "mean_born_charge_e": 5.41, "shift_against_O_pm_per_MV_per_cm": 1.49}, "Zr": {"coordination": 6.7, "bond_A": 2.156, "bader_charge_e": 2.7, "mean_born_charge_e": 5.48, "shift_against_O_pm_per_MV_per_cm": 2.27}, "O": {"coordination": 3.4, "bond_A": 2.163, "bader_charge_e": -1.34, "mean_born_charge_e": -2.74}}, "mean_stress_in_the_plane_GPa": -1.6, "anions'_mean_tetragonal_shift_along_a_b_c_A": [0.25, 0.0, 0.04], "effective_polar_frequency_per_cm": 211, "ions'_part_of_the_permittivity_33": {"linear": 56.1, "between fields of ±1 MV/cm": 56.1}}}, "monoclinic (P2₁/c)": {"not_found": "It relaxed to a structure nearer to the tetragonal phase. It ended 0.27 Å rms from the pure tetragonal phase, with 0 atoms over 0.7 Å from its sites, and 50% of the way to the monoclinic phase."}}, "changes": {"from": "ZrO2 with Ce on 6.25% of the cation sites, as a (111) film at 0% biaxial strain", "the polar phase's static permittivity normal to the film": {"r²SCAN+rVV10": -0.1, "r²SCAN": -0.2, "PBEsol": -0.1, "LDA": -0.1, "methods_agree_on_the_sign": "too close to tell"}, "the polar phase's e33, in C/m²": {"r²SCAN+rVV10": -0.22, "r²SCAN": -0.17, "PBEsol": -0.21, "LDA": -0.27, "methods_agree_on_the_sign": "yes"}, "the polar phase's d33 with its plane clamped, in pm/V": {"r²SCAN+rVV10": -0.67, "r²SCAN": -0.7, "PBEsol": -0.71, "LDA": -0.72, "methods_agree_on_the_sign": "yes"}, "the tetragonal phase's static permittivity normal to the film, with its fourfold axis at about 55° to the film's normal": {"r²SCAN+rVV10": 11.5, "r²SCAN": 21.1, "PBEsol": 11.5, "LDA": 4.2, "methods_agree_on_the_sign": "yes"}}, "r²SCAN+rVV10_structure_of_the_polar_phase": {"cell_A": [[10.522, 0.074, 0.08], [0.05, 10.147, 0.08], [0.05, 0.074, 10.198]], "fractional_positions": {"Ce": "0.9904 0.9999 0.9935; 0.7590 0.4964 0.7449", "Zr": "0.9854 0.9913 0.5002; 0.0169 0.7563 0.7486; 0.0164 0.7574 0.2495; 0.9857 0.4909 0.0021; 0.9876 0.4916 0.4961; 0.0162 0.2609 0.7490; 0.0155 0.2603 0.2546; 0.7616 0.9896 0.7465; 0.7659 0.9894 0.2515; 0.7345 0.7619 0.0047; 0.7339 0.7607 0.4979; 0.7653 0.4910 0.2491; 0.7323 0.2602 0.0003; 0.7335 0.2543 0.4964; 0.4840 0.9931 0.0020; 0.4836 0.9906 0.5001; 0.5141 0.7601 0.7538; 0.5152 0.7581 0.2507; 0.4851 0.4928 0.0017; 0.4849 0.4900 0.5003; 0.5133 0.2542 0.7509; 0.5154 0.2576 0.2508; 0.2649 0.9891 0.7503; 0.2653 0.9903 0.2510; 0.2365 0.7549 0.0000; 0.2344 0.7575 0.5001; 0.2660 0.4896 0.7497; 0.2663 0.4908 0.2521; 0.2357 0.2623 0.0030; 0.2351 0.2566 0.5001", "O": "0.8644 0.8539 0.8714; 0.8832 0.8523 0.6231; 0.8683 0.8547 0.3751; 0.8790 0.8506 0.1281; 0.9383 0.5902 0.8214; 0.8230 0.5919 0.5544; 0.9368 0.5857 0.3118; 0.8150 0.5880 0.0659; 0.8727 0.3473 0.8784; 0.8855 0.3521 0.6194; 0.8663 0.3556 0.3745; 0.8835 0.3563 0.1267; 0.9279 0.0889 0.7993; 0.8124 0.0837 0.5610; 0.9339 0.0887 0.3173; 0.8116 0.0932 0.0737; 0.6148 0.8980 0.8757; 0.6312 0.8901 0.6247; 0.6162 0.8926 0.3753; 0.6325 0.8961 0.1267; 0.6804 0.6695 0.8285; 0.5742 0.6497 0.5799; 0.6843 0.6605 0.3195; 0.5661 0.6596 0.0725; 0.6092 0.3866 0.8776; 0.6281 0.3832 0.6191; 0.6164 0.3931 0.3724; 0.6336 0.3943 0.1247; 0.6823 0.1585 0.8197; 0.5655 0.1532 0.5711; 0.6822 0.1587 0.3192; 0.5634 0.1605 0.0702; 0.3677 0.8550 0.8755; 0.3833 0.8531 0.6243; 0.3665 0.8546 0.3749; 0.3856 0.8555 0.1246; 0.4348 0.5885 0.8211; 0.3191 0.5894 0.5698; 0.4341 0.5896 0.3211; 0.3178 0.5891 0.0724; 0.3651 0.3546 0.8742; 0.3830 0.3531 0.6240; 0.3676 0.3547 0.3750; 0.3839 0.3554 0.1250; 0.4287 0.0889 0.8202; 0.3159 0.0887 0.5723; 0.4328 0.0888 0.3203; 0.3142 0.0899 0.0712; 0.1223 0.8846 0.8688; 0.1339 0.8931 0.6229; 0.1161 0.8925 0.3742; 0.1405 0.8870 0.1275; 0.1863 0.6562 0.8195; 0.0685 0.6570 0.5705; 0.1836 0.6575 0.3227; 0.0662 0.6603 0.0677; 0.1184 0.3929 0.8750; 0.1349 0.3919 0.6250; 0.1187 0.3924 0.3751; 0.1350 0.3989 0.1267; 0.1742 0.1502 0.8309; 0.0666 0.1591 0.5682; 0.1842 0.1585 0.3223; 0.0688 0.1715 0.0782"}}, "run_times": ["one phase's search with PET-MAD, and its r²SCAN+rVV10 relaxations in our DFT code, 6 runs (96 atoms): 202 to 366 s each on 4 vCPUs (AMD EPYC).", "one phase's r²SCAN+rVV10 relaxations in our DFT code as a clamped film, with starts and steps from PET-MAD, 3 runs (96 atoms): 223 to 488 s each on 8 vCPUs (AMD EPYC, Intel Xeon).", "r²SCAN+rVV10 relaxations and responses to fields and strains, for 2 phases, in our DFT code (96 atoms): 2,037 s on 16 vCPUs (AMD EPYC).", "the phases relaxed again in r²SCAN, in our DFT code, with steps from PET-MAD (96 atoms): 258 s on 8 vCPUs (Intel Xeon).", "r²SCAN relaxations and responses to fields and strains, for 2 phases, in our DFT code (96 atoms): 1,014 s on 16 vCPUs (AMD EPYC).", "the phases relaxed again in PBEsol, in our DFT code, with steps from PET-MAD (96 atoms): 91 s on 8 vCPUs (AMD EPYC).", "PBEsol relaxations and responses to fields and strains, for 2 phases, in our DFT code (96 atoms): 853 s on 16 vCPUs (AMD EPYC).", "the phases relaxed again in LDA, in our DFT code, with steps from PET-MAD (96 atoms): 175 s on 8 vCPUs (AMD EPYC).", "LDA relaxations and responses to fields and strains, for 2 phases, in our DFT code (96 atoms): 2,031 s on 16 vCPUs (AMD EPYC 9755).", "HSE06 single points in our DFT code, with a search for lower electronic states (96 atoms): 847 s on 16 vCPUs (Intel Xeon)."]}